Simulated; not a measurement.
{"formula": "Ga5Sn4", "space_group": "I4/mmm", "property": "plasma frequency and Fermi velocity", "method": {"name": "r²SCAN", "program": "The DFT code and BoltzTraP2 26.3.1", "known_error": "In our tests on 28 metals, its plasma frequencies missed the measured ones by 13% in the median and were mostly too high, most of all in the magnets Fe and FeSn, at 1.7 and 2.6 times the measured."}, "notes": ["BoltzTraP2 interpolated the bands from 4626 irreducible k-points. The sums over the Fermi surface are at 300 K, without spin–orbit coupling. The plasma frequency is Drude's, unscreened. All electrons are taken to have one mean free path λ, which isn't calculated. Correlations that make electrons heavier are left out.", "The remaining notes are on the crystal's structure and ground state.", "r²SCAN puts grey tin, the reference for Sn, about 0.1 eV per atom too far below white tin, the metal (against the real difference in Mehl et al., arXiv:2010.07168). So a metal's formation energy can be about 0.1 eV too high for each Sn atom, as our fit to measured intermetallics also finds, with a wide scatter. That changes its energy above the hull only where elemental Sn is a competing phase."], "values": {"plasma_frequency_eV": 10.0, "rms_fermi_velocity_1e5_m_per_s": 14.4, "resistivity_times_mean_free_path_1e-16_ohm_m2": 7.39, "lowest_plasma_frequency_eV": 9.97, "highest_plasma_frequency_eV": 10.06, "resistivity_times_mean_free_path_along_best_axis_1e-16_ohm_m2": 7.28, "resistivity_times_mean_free_path_along_worst_axis_1e-16_ohm_m2": 7.44}, "structure": {"cell": {"a": 9.956, "c": 4.057}, "sites": [["Ga", "2a", 0, 0, 0], ["Ga", "8h", 0.3425, 0.3425, 0], ["Sn", "8i", 0.3162, 0, 0]], "relaxed_in": "r²SCAN", "starting_structure": "a calculated one from the Alexandria database"}, "ground_state": {"method": "r²SCAN", "program": "dft", "energy_above_hull_meV_per_atom": 216, "magnetic_order": "none"}, "notes_on_the_results": {"notes": ["The plasma frequency is 9.97 eV in the ab plane and 10.06 along c, with a root mean square of 10.00. On their own k-mesh, these sums have 0.41 states per eV and atom at the Fermi level.", "The resistivity times λ is 7.44 × 10⁻¹⁶ Ω m² in the ab plane and 7.28 along c, with a harmonic mean of 7.39."]}, "run_times": {"this_property": ["r²SCAN single point with band energies (9 atoms, 320 k-points, bands at 48 k-points): 15 s on 4 vCPUs (Intel Xeon).", "r²SCAN single point with band energies, 12 runs (9 atoms, 320 k-points): from 8 s (bands at 110 k-points) to 75 s (bands at 1,740 k-points) on 16 vCPUs (Intel Xeon), summing to 6.9 min.", "BoltzTraP2, band interpolation and Boltzmann transport, 5 runs (9 atoms, 11 bands): from 19 s (282 irreducible k-points) to 47 s (1,740 irreducible k-points) on 4 vCPUs (AMD EPYC), summing to 2.3 min.", "BoltzTraP2, band interpolation and Boltzmann transport (9 atoms, 11 bands, 4,626 irreducible k-points): 1.8 min on 32 vCPUs (AMD EPYC).", "Together these used 3.0 vCPU-hours."]}}